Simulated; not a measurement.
{"formula": "BiGaSnO5", "space_group": "C2/c", "property": "refractive index and optical absorption", "method": {"name": "r²SCAN with spin–orbit coupling, by independent particles, with the shift that would give HSE06's gap without the coupling, and without excitons, local fields or phonons", "program": "dft", "known_error": "In our tests it missed 15 measured gaps of compounds of Tl, Pb or Bi by 0.4 eV on average, mostly too low, and eight refractive indices were 4% too high."}, "notes": ["Each transition is smeared by 0.1 eV, which limits how well an onset is placed.", "The remaining notes are on the crystal's structure and ground state.", "With spin–orbit coupling a gap in r²SCAN is usually too narrow, so it needn't be nearer the real one than the gap without."], "structure": {"cell": {"a": 6.805, "b": 9.292, "c": 7.356, "beta": 113.64}, "sites": [["Bi", "4e", 0, 0.3271, 0.25], ["Ga", "4e", 0, 0.6787, 0.25], ["Sn", "4a", 0, 0, 0], ["O", "4e", 0, 0.086, 0.25], ["O", "8f", 0.111, 0.2085, 0.6067], ["O", "8f", 0.1865, 0.4462, 0.9302]], "relaxed_in": "r²SCAN", "starting_structure": "a calculated one from the Alexandria database"}, "values": {"refractive_index_at_long_wavelengths": 2.18, "electronic_permittivity": 4.74, "refractive_index_at_589_nm": 2.28, "refractive_index_at_589_nm_by_polarisation": {"at 32° from c": 2.22, "at 56° from a": 2.3, "along b": 2.32}, "birefringence_at_long_wavelengths": 0.097, "birefringence_at_589_nm": 0.1, "abbe_number": 15, "onset_of_direct_absorption_at_1_per_μm_eV": 3.32, "onset_above_band_gap_eV": 0.55, "onset_of_direct_absorption_at_10_per_μm_eV": 3.64, "direct_absorption_at_589_nm_per_μm": 0, "efficiency_of_an_ideal_solar_cell_0.5_μm_thick_by_direct_absorption_percent": 2.6}, "ground_state": {"method": "r²SCAN", "program": "dft", "energy_above_hull_meV_per_atom": 61, "magnetic_order": "none"}, "notes_on_the_results": {"notes": ["Every transition is moved up by 0.72 eV, which without the coupling would make the least direct gap 3.16 eV, as in HSE06. The coupling narrows r²SCAN's least direct gap by 0.39 eV, to 2.04 eV, which the shift makes 2.76 eV. It narrows r²SCAN's band gap by 0.39 eV, and the same change turns the 3.16 eV in HSE06 into 2.76 eV.", "Direct absorption that is under 1 per μm, but can still matter in a thick piece, begins at the least direct gap of 2.76 eV.", "Some polarisation reaches 1 per μm at 3.22 eV, and at 3.48 eV all of them do, a spread of 0.27 eV. The first polarisation lies along b and the last at 12° from c, 90° apart.", "Up to 10 eV, the mean ε₂, smoothed, has peaks of 4.3 at 4.5 eV, 4.3 at 6.5 eV, 4.7 at 7.2 eV and 4.3 at 8.1 eV.", "Sunlight (AM1.5G) offers 3.4 mA/cm² above the band gap of 2.76 eV, of which a film 500 nm thick on a mirror, with no reflection at its front, absorbs 1.2. With only the radiative loss of a perfect absorber with that gap, a film's efficiency would be 2.6%.", "Without the coupling, by the same functional and shift, absorption would reach 1 per μm at 3.78 eV, which is 0.62 eV above its band gap of 3.16 eV; the spread between polarisations would be 0.25 eV; the index at 589 nm would be 2.20; the Abbe number would be 20.4; a film's efficiency would be 0.7%.", "The remaining notes are on the crystal's structure and ground state.", "Without spin–orbit coupling, a wide gap in r²SCAN of an oxide of Bi is typically within about 10% of the measured edge of absorption."]}, "run_times": {"this_property": ["r²SCAN single point (16 atoms, 45 k-points): 11 s on 4 vCPUs (AMD EPYC).", "HSE06 single point with band energies (16 atoms, 45 k-points, bands at 5 k-points): 33 s on 16 vCPUs (AMD EPYC).", "r²SCAN+SOC single point with band energies (16 atoms, 45 k-points, with a search for the band edges over many further k-points): 18 s on 16 vCPUs (AMD EPYC).", "r²SCAN+SOC single point with independent-particle optics (16 atoms, 63 k-points, 1,701-point k-mesh for the optics, 94 empty bands): 29 min on 32 vCPUs (AMD EPYC).", "r²SCAN single point with independent-particle optics (16 atoms, 63 k-points, 1,701-point k-mesh for the optics, 47 empty bands): 2.7 min on 16 vCPUs (AMD EPYC).", "r²SCAN single point with independent-particle optics (16 atoms, 84 k-points, 47 empty bands): 5.6 min on 4 vCPUs (AMD EPYC).", "Together these used 17 vCPU-hours."]}}